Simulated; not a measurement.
{"formula": "Sr2Mg4Ag3Zn", "space_group": "P-4m2", "property": "plasma frequency and Fermi velocity", "method": {"name": "r²SCAN", "program": "The DFT code and BoltzTraP2 26.3.1", "known_error": "In our tests on 28 metals, its plasma frequencies missed the measured ones by 13% in the median and were mostly too high, most of all in the magnets Fe and FeSn, at 1.7 and 2.6 times the measured."}, "notes": ["BoltzTraP2 interpolated the bands from 544 irreducible k-points. The sums over the Fermi surface are at 300 K, without spin–orbit coupling. The plasma frequency is Drude's, unscreened. All electrons are taken to have one mean free path λ, which isn't calculated. Correlations that make electrons heavier are left out."], "structure": {"cell": {"a": 4.768, "c": 10.976}, "sites": [["Sr", "2g", 0, 0.5, 0.2627], ["Mg", "1a", 0, 0, 0], ["Mg", "1b", 0.5, 0.5, 0], ["Mg", "2g", 0, 0.5, 0.6183], ["Ag", "1c", 0.5, 0.5, 0.5], ["Ag", "2g", 0, 0.5, 0.8659], ["Zn", "1d", 0, 0, 0.5]], "relaxed_in": "r²SCAN", "starting_structure": "a calculated one from the Alexandria database"}, "values": {"plasma_frequency_eV": 4.94, "rms_fermi_velocity_1e5_m_per_s": 6.8, "resistivity_times_mean_free_path_1e-16_ohm_m2": 14.9, "lowest_plasma_frequency_eV": 4.11, "highest_plasma_frequency_eV": 5.31, "resistivity_times_mean_free_path_along_best_axis_1e-16_ohm_m2": 13.0, "resistivity_times_mean_free_path_along_worst_axis_1e-16_ohm_m2": 21.1}, "ground_state": {"method": "r²SCAN", "program": "dft", "energy_above_hull_meV_per_atom": 66, "magnetic_order": "none"}, "notes_on_the_results": {"notes": ["The plasma frequency is 5.31 eV in the ab plane and 4.11 along c, with a root mean square of 4.94. On their own k-mesh, these sums have 0.50 states per eV and atom at the Fermi level.", "The resistivity times λ is 13.0 × 10⁻¹⁶ Ω m² in the ab plane and 21.1 along c, with a harmonic mean of 14.9."]}, "run_times": {"this_property": ["r²SCAN single point with band energies (10 atoms, 192 k-points, bands at 40 k-points): 33 s on 4 vCPUs (AMD EPYC).", "r²SCAN single point with band energies, 6 runs (10 atoms, 192 k-points): from 13 s (bands at 92 k-points) to 30 s (bands at 320 k-points) on 16 vCPUs (AMD EPYC), summing to 2.2 min.", "BoltzTraP2, band interpolation and Boltzmann transport, 4 runs (10 atoms, 10 bands): from 9 s (40 irreducible k-points) to 11 s (544 irreducible k-points) on 4 vCPUs (AMD EPYC), summing to 39 s.", "Together these used 40 vCPU-minutes."]}}